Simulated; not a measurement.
{"formula": "CoP2O7", "space_group": "P2_1", "property": "magnetic ground state among collinear orders", "method": {"name": "r²SCAN+U (U = 2.3 eV on Co)", "program": "dft", "known_error": "On oxides and halides with a U in our tests, it told rightly whether a magnet has a net moment or is an antiferromagnet in 158 of 184, missed measured ordered moments by 0.3 μB on average, and gave an order to 10 of 11 that really have none. Its competing phases and elements may have used any of our builds. Put on one zero, their energies agreed within 0.13 meV per atom in nine of ten, but about one magnetic run in fifty ended in another state."}, "notes": ["The moments are spins alone, and a site's is that within a sphere whose radius is about 0.4 of its atom's shortest bond.", "A label such as O3 counts that element's sites, in the structure's order.", "In our tests on oxides, the gap in r²SCAN with a U missed measured ones by 0.5 eV on average, and was about as often too wide as too narrow."], "caution": "Some of these results are doubtful; see the notes after them.", "values": {"magnetic_order": "antiferromagnetic", "kind_of_order_is_decided_in_this_method": false, "net_moment_μB_per_formula_unit": 0.0, "site_moments_μB": {"Co": [0.94, -0.94], "O3": [0.03, -0.03], "O4": [0.04, -0.04]}, "list_of_orders": [{"order": "the ground state's order (spins opposed in none of the Co–Co pairs at 4.63 Å, all at 4.98 Å, none at 5.44 Å and all at 6.77 Å)", "energy_meV_per_magnetic_atom": -1.7}, {"order": "spins opposed in none of the Co–Co pairs at 4.63 Å, all at 4.98 Å, all at 5.44 Å and none at 6.77 Å", "energy_meV_per_magnetic_atom": -1.1}, {"order": "spins opposed in none of the Co–Co pairs at 4.63 Å, half at 4.98 Å, half at 5.44 Å and none at 6.77 Å", "energy_meV_per_magnetic_atom": -0.8}, {"order": "spins opposed in none of the Co–Co pairs at 4.63 Å, half at 4.98 Å, half at 5.44 Å and all at 6.77 Å", "energy_meV_per_magnetic_atom": -0.6}, {"order": "spins opposed in all of the Co–Co pairs at 4.63 Å, none at 4.98 Å, all at 5.44 Å and none at 6.77 Å", "energy_meV_per_magnetic_atom": -0.3}, {"order": "parallel spins", "energy_meV_per_magnetic_atom": 0}]}, "structure": {"cell": {"a": 4.627, "b": 7.653, "c": 6.765, "beta": 106.16}, "sites": [["Co", "2a", 0.222, 0, 0.2274], ["P", "2a", 0.2237, 0.7332, 0.6017], ["P", "2a", 0.389, 0.3194, 1.0058], ["O", "2a", -0.0541, 0.6902, 0.6729], ["O", "2a", 0.1464, 0.458, 0.9602], ["O", "2a", 0.1145, 0.8352, 0.4049], ["O", "2a", 0.2838, 0.1322, 0.0094], ["O", "2a", 0.4202, 0.8669, 0.7663], ["O", "2a", 0.4148, 0.5707, 0.5906], ["O", "2a", 0.405, 0.8163, 0.1375]], "relaxed_in": "r²SCAN+U (U = 2.3 eV on Co)", "starting_structure": "a calculated one from the Alexandria database"}, "ground_state": {"method": "r²SCAN+U", "program": "dft", "energy_above_hull_meV_per_atom": 127}, "notes_on_the_results": {"notes": ["A state with higher spins lies so close that the kind of order isn't decided.", "By their coarse meshes of k-points, the list's energies can be several meV off.", "Spins are parallel out to 4.63 Å, and opposed in all of the Co–Co pairs at 4.98 Å and in none at 5.44 Å. The spins form (001) layers 3.0 to 3.5 Å apart, two up and two down.", "This is the lowest state found from 18 collinear starts. The list's distances and energies, per Co, are from rougher runs with fewer k-points, on the structure relaxed from parallel spins. With the full k-points, and relaxed only where that promised a gain, this state lies 1.4 meV per Co below parallel spins. Relaxing this order promised next to no gain, so its structure is the one to which the parallel start relaxed. The list leaves out further states.", "The electrons with a U may settle in several states, and this is the lowest that a search found in this cell.", "In r²SCAN+U, the closest state found with a higher spin on all of its Co lies 35 meV per such Co above the ground state. The balance between spin states depends strongly on the U, so the real crystal may be in another.", "Its competing phases had fewer starts in their searches, so one with Co may have a lower state too, which would raise the energy above the hull."]}}